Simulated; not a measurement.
{"formula": "CdAlSbTe", "space_group": "R3m", "property": "point defect", "of": {"defect": "Al on Cd's site"}, "method": {"name": "r²SCAN+rVV10 supercell at one k-point, searched from several starting structures in PBEsol, corrected for its size, and set against HSE06's band edges", "program": "VASP 6.6.1, with our DFT code for the band edges and the permittivity, and pydefect 0.10.1 for the correction", "known_error": "This sort of defect wasn't checked systematically, but donors' levels deeper than 0.1 eV were 0.4 eV from measured ones on average, and anion vacancies' 0.6 eV; formation energies were 0.5 eV off for Schottky and Frenkel pairs, nearly all in halides, and a like calculation of neutral oxygen vacancies was 0.8 eV off."}, "notes": ["Charges from +1 to −1 were calculated, in a supercell of 48 atoms whose images lie 11.8 Å apart. There, at one mean-value k-point, away from Γ, VASP relaxed twelve defect structures with PBEsol, and then, with r²SCAN+rVV10, the best at each charge that the defect held. A relaxation stops, often at its first step in the second functional, once it is predicted to gain under 4 meV more in the first or 8 meV in the second, and that gain is counted. One that runs out of steps may have up to 50 meV left. The size correction (after Kumagai and Oba) uses a static permittivity of 11.0 to 11.6 by axis.", "Only the nearest neighbours are listed, so longer bonds may be left out.", "The remaining notes are on the crystal's structure and ground state.", "The gap in r²SCAN+rVV10 is typically 20 to 30% too narrow, by our tests.", "With spin–orbit coupling a gap in r²SCAN+rVV10 is usually too narrow, so it needn't be nearer the real one than the gap without."], "structure": {"cell": {"a": 4.44, "c": 22.177}, "sites": [["Cd", "3a", 0, 0, 0], ["Al", "3a", 0, 0, 0.4946], ["Sb", "3a", 0, 0, 0.1249], ["Te", "3a", 0, 0, 0.614]], "relaxed_in": "r²SCAN+rVV10", "starting_structure": "a calculated one from the Materials Project"}, "values": {"host_band_gap_eV": 1.78, "stable_charges": [1, 0], "transition_levels": [{"charges": "+1/0", "above_valence_band_eV": 1.76, "below_conduction_band_eV": 0.01, "kind": "shallow donor"}], "formation_energy_with_fermi_level_at_valence_band_top_eV": {"+1": -0.67, "0": 1.09, "-1": 2.93}, "formation_energy_with_fermi_level_in_mid_gap_eV": 0.21, "growth_for_these_energies": {"favours_the_defect": "most", "chemical_potentials_from_elements_at_0_K_eV": {"Al": 0.0, "Cd": -0.09}, "in_equilibrium_with": ["the phases into which the crystal would decompose, in its place", "elemental Al", "solid CdTe from the Materials Project", "solid CdAl₂Te₄ from the Materials Project"]}, "opposite_growth": {"chemical_potentials_from_elements_at_0_K_eV": {"Al": -0.31, "Cd": 0.0}, "in_equilibrium_with": ["the phases into which the crystal would decompose, in its place", "solid AlSb from the Materials Project", "solid CdSb from the Materials Project"], "adds_to_formation_energy_eV": 0.4}}, "ground_state": {"method": "r²SCAN+rVV10", "program": "our DFT code", "energy_above_hull_meV_per_atom": 15, "magnetic_order": "none"}, "notes_on_the_results": {"notes": ["Aligned by the mean electrostatic potential, HSE06's valence-band top lies 0.21 eV below r²SCAN+rVV10's, and its conduction-band bottom 0.08 eV above r²SCAN+rVV10's, whose gap is 1.49 eV with the supercell's settings. These values leave out spin–orbit coupling, which narrows the ground state's gap by 0.23 eV. Unless it is said below, a deep level stays put while those edges move, so its depth changes by that edge's shift.", "The level (+1/0) is shallow: no deeper state of its electron was found by a search that began in PBEsol, and a hydrogen-like model with a calculated band mass of 0.12 free-electron masses binds it by roughly 0.013 eV. No negative state was found to be stable in the gap (though the crossing (+1/−1) lies only 0.02 eV inside the conduction band).", "At a charge of +1, it has 3 Te at 2.67 Å and 1 Sb at 2.72 Å, where Cd had 1 Sb at 2.77 Å and 3 Te at 2.82 Å.", "At a charge of −1 it or the atoms near it can rearrange, but the best such structure that was found misses being stable by 0.06 eV where it comes nearest: it has 2 Te at 2.82 Å, 1 Sb at 2.82 Å, 1 Al at 3.02 Å and 2 Cd at 3.08 to 3.11 Å, where Cd had 1 Sb at 2.77 Å and 3 Te at 2.82 Å (of which 1 Te is now 4.25 Å away), and lies 1.9 Å off the site.", "These energies put the crystal 15 meV per atom above its competing phases of other formulas, which is within the functional's error, so it is taken as level with them, which narrows the chemical potentials' range or fixes them.", "With the Fermi level less than 0.67 eV above the valence-band top its energy is below zero, so it would form until it had pushed the Fermi level back."]}, "run_times": {"this_property": ["Our DFT code, r²SCAN single point, 2 runs (4 atoms): 2 s (75 k-points) and 7 s (338 k-points) on 4 vCPUs.", "Our DFT code, r²SCAN single point with band energies, 3 runs (4 atoms): from 3 s (75 k-points, bands at 3 k-points) to 14 s (196 k-points, bands at 4 k-points) on 4 vCPUs (AMD EPYC), summing to 23 s.", "Our DFT code, HSE06 single point with band energies (4 atoms, 75 k-points, bands at 1 k-point): 25 s on 16 vCPUs (AMD EPYC).", "Our DFT code, r²SCAN DFPT Γ-point phonons, permittivity and Born charges with their ground state (4 atoms, 108 k-points, 432-point k-mesh for the density and further k-points of its own for the field's response): 3.5 min on 4 vCPUs (Intel Xeon).", "pydefect, finite-size charge corrections, 12 runs: 2 s each on 4 vCPUs (Intel Xeon), summing to 24 s.", "Its runs, timed or not, include those on the perfect crystal, and any on an element, but not those behind its hull of competing phases."]}}